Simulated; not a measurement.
{"formula": "SrFeTeO6", "space_group": "C2", "property": "orbital make-up of the electronic states", "method": {"name": "r²SCAN+U (U = 2.5 eV on Fe), with Löwdin's projections of the states", "program": "our DFT code", "known_error": "In our tests on eleven compounds of Cr to Ni, VASP's U, which acts on other orbitals than our DFT code's, gave the d states 1 to 9 points more of the valence edge, in one made the lowest empty state another band's, and moved the d states' centre up by up to 0.4 eV and the anion's p down by up to 0.6 in the five where those were compared, while another choice of orbitals often changes a share by 10 to 60% of itself."}, "notes": ["Our DFT code projects the states on free atoms' orbitals, made orthogonal by Löwdin's method, and our own script averages over energy, so counts and shares are approximate.", "A shell's centre is the mean energy of the middle 80% of its filled states, over all its element's atoms, and its marks are the means around their 10% and 90% points. Its count includes its share of the bonds, so a formally empty shell has one too.", "What a shell has below the lowest energy that is counted, as in the 2s bands of N, O and F, is left out, so its count can be short.", "Energies are from the valence-band top, and states are counted down to −12 eV, or −17 for Te 5s. A shell may have gaps between its marks, so its centre is a mean and needn't be a level. Weight in a distant band can pull a mark far out, and the centre too.", "The U lowers the filled states of the shell that it acts on and raises the empty ones, so these figures depend on its size.", "The shares of the highest filled and the lowest empty state are means over any states that are degenerate with them. Those within 0.3 eV can differ, since a flatter band nearby can outweigh that state.", "The rest of the states lies in shells that aren't named, such as most elements' outer s, or in no orbital, as between the atoms. Most metals' empty p shells aren't projected on, so their neighbours' counts and shares take in part of that weight.", "The empty d shell of Sr is projected on for the shares, and not for the counts.", "The d shell of Sr is wide enough to take in part of the neighbours' states, so its weight in the filled states can be too high.", "These states are calculated without spin–orbit coupling, which would split Te 5p.", "The remaining notes are on the crystal's structure and ground state.", "In our tests on oxides, the gap in r²SCAN with a U missed measured ones by 0.5 eV on average, and was about as often too wide as too narrow.", "r²SCAN+U can choose the wrong magnetic order, or give one to a crystal that really has none."], "caution": "The crystal's structure or ground state is in some doubt; see the notes after the results.", "values": {"filled_shells": {"Fe 3d": {"electrons_per_atom": 5.6, "centre_eV": -5.81, "lower_mark_eV": -7.2, "upper_mark_eV": -2.2}, "Te 5s": {"electrons_per_atom": 0.7, "centre_eV": -9.52, "lower_mark_eV": -9.8, "upper_mark_eV": -8.5}, "Te 5p": {"electrons_per_atom": 1.2, "centre_eV": -5.49, "lower_mark_eV": -6.8, "upper_mark_eV": -3.7}, "O 2p": {"electrons_per_atom": 5.0, "centre_eV": -2.79, "lower_mark_eV": -5.9, "upper_mark_eV": -1.2}}, "shares_within_0.3_eV_of_the_valence_band_top_percent": {"O 2p": 80, "Fe 3d": 16, "Sr 4d": 1, "the rest": 3}, "shares_within_0.3_eV_of_the_conduction_band_bottom_percent": {"O 2p": 68, "Fe 3d": 26, "Sr 4d": 1, "Te 5p": 1, "the rest": 4}, "shares_of_the_highest_filled_state_percent": {"O 2p": 81, "Fe 3d": 16, "Sr 4d": 1, "the rest": 2}, "shares_of_the_lowest_empty_state_percent": {"O 2p": 65, "Fe 3d": 26, "Sr 4d": 2, "Te 5p": 1, "the rest": 5}, "other_spins_edge_below_the_valence_band_top_eV": 0.89, "other_spins_edge_above_the_conduction_band_bottom_eV": 1.25, "top_and_bottom_have_opposite_spins": false}, "structure": {"cell": {"a": 5.253, "b": 8.723, "c": 5.397, "beta": 91.58}, "sites": [["Sr", "2a", 0, 0, 0], ["Fe", "2b", 0, 0.6714, 0.5], ["Te", "2b", 0, 0.3326, 0.5], ["O", "4c", 0.1162, 0.507, 0.6988], ["O", "4c", 0.1811, 0.1975, 0.714], ["O", "4c", 0.1918, 0.8162, 0.6903]], "relaxed_in": "r²SCAN+U (U = 2.5 eV on Fe)", "starting_structure": "a calculated one from the Open Quantum Materials Database"}, "ground_state": {"method": "r²SCAN+U", "program": "our DFT code", "energy_above_hull_meV_per_atom": 17, "magnetic_order": "ferromagnetic", "kind_of_order_is_decided_in_this_method": false}, "notes_on_the_results": {"notes": ["The remaining notes are on the crystal's structure and ground state.", "The magnetic order is undecided, since the lowest states are too close to rank with confidence.", "The gap depends on the order: in r²SCAN+U and on the same k-points, another state, with opposed spins and no net moment, has a gap that is 0.08 eV wider.", "The electrons with a U may settle in several states, and this is the lowest that a search found in this cell."]}, "run_times": {"this_property": ["Our DFT code, r²SCAN+U single point with density of states, 2 runs (9 atoms, 294 k-points, 1,859-point k-mesh for the density of states, spin-polarised): 74 to 84 s each on 16 vCPUs (AMD EPYC).", "Of these, the runs added for the analysis of the shells (methods run: r²SCAN+U) used 22 vCPU-minutes.", "Of these, the runs added for the analysis of the band edges (methods run: r²SCAN+U) used 20 vCPU-minutes.", "A calculation may also rest on runs that weren't added for it."]}}